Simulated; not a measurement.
{"what": "Modifying a surface, as before an etch: added S, on bare Nb(110)", "coverage": "12 S atoms in the cell, which is 13.0 per nm², or 1 for each (1×1) cell of the unreconstructed face", "series": "The coverage changes, through 1, 3, 4, 6, 9, 12 and 18 in the cell.", "method": "Plane-wave PAW DFT in our DFT code, with a smooth cutoff centred on 570 eV, a shifted 3×4 mesh, a dipole correction, and Gaussian smearing of 0.2 eV, extrapolated to zero. Slabs and gases were relaxed in r²SCAN+rVV10. RPBE and rev-vdW-DF2 are single points on the r²SCAN+rVV10 structures and lattice, and of those only rev-vdW-DF2 has dispersion. The cell keeps the untreated lattice, so a modified layer can be strained. Energies have no zero-point, thermal or spin–orbit terms, and none is a barrier. Each slab's energy had a search for lower electronic states, spin-polarised ones included. Each gas is the lowest of a few shapes, in each functional's own lowest spin, which needn't be the measured ground state.", "starting_surface": "Nb₆₀, over 92.1 Å². The slab was cut from the bulk crystal, with 5 atomic layers. The lowest 2 are held at the bulk's places.", "search": "Basin hopping with short anneals, on the learned potentials PET-MAD-XS and PET-MAD-S (1.6), which have no spin, tried 24,456 structures, with the added atoms on the surface, in its bonds and beneath it. From the lowest, 200 more were tried on another learned potential. The lowest structures at a lower coverage (repeated at other sites), at a neighbouring coverage (after a further search) and with other added elements were also tried here, first on a learned potential. The surface's own atoms could move, but none was added or lost. A structure didn't count if a molecule had come off, if two like added atoms had bonded, if one lay among the held atoms, or if it stood over 6 Å above the starting top. DFT calculated 21 of them and relaxed 12, with PET-MAD-S choosing the optimiser's steps. DFT ranked them without spin, apart from the few that had a search for lower states, and then tried 18 of the others again with spin. The lowest in this cell needn't be the real surface's form, nor one that it can reach.", "known_errors": "This kind's check against measurements passed for structures, and missed for energies and levels. In r²SCAN+rVV10, 25 bond lengths of adatoms on metals, Si and Ge were off by a mean 1.3% (0.03 Å), and the commonest site was right in all 30 layers, though for I on Ni(100) the lowest structure was a rebuilt one, and not the measured overlayer. It overbound H, O, Cl and I on metals by a mean 12% of the bond to the free atom (0.41 eV in 14 cases, against a mark of 8%), and by 28% in the four with a halogen. On those 14, rev-vdW-DF2 erred by 12% and RPBE by 5%. They take the lowest calculated coverage, which can be below the measured one. In r²SCAN+rVV10, eight changes of a work function, ionisation energy or electron affinity were off by a mean 38% (0.51 eV, against a mark of 25%), and 11 of 12 measured signs were right. The largest error was 87% (2.6 eV), for O on diamond, where the search found a rebuilt layer that the real surface needn't have. Against nine measured enthalpies of reactions among main-group gases, the bare electronic energies were off by a mean 2% (0.16 eV) in r²SCAN+rVV10, 8% in RPBE, 5% in rev-vdW-DF2 and 2% in HSE06. Against four of tungsten's fluorides, which also lack spin–orbit coupling, r²SCAN+rVV10 overbound by a mean 7% (0.9 eV). Removal energies haven't been checked against measurements, and aren't etch rates. They can jump by several eV between coverages, with how well the hole heals. Of about 1,600 whose remaining atoms another calculation also reached, a fifth were over 10% lower with the rest in its lowest known form. RPBE's removal energies can be far below the others'. In one test each on Si, TiN and HfO₂, relaxing the slabs in RPBE at its own volume raised them by 1, 5 and 19% (up to 0.65 eV), which closed under a fifth of that difference. A second search, twice as hard and from another seed, ended over 0.05 eV a cell above or below the first in 3 of 78 plain overlayers, and in 33 of 76 rebuilt layers. Those 33 differed by a median 3% of the mean reaction energy (0.04 eV), and four by over 10%. On the same structures and one k-point, VASP differed from our DFT code by a mean 0.7% in both 173 reaction energies (0.01 eV) and 100 removal energies (0.03 eV). Lower structures can still have been missed. A rebuilt layer's shift of levels depends on the structure that its search ended in, which all the methods share. In 76 such layers a second search moved it by a mean 22% (0.24 eV) in r²SCAN+rVV10, and by up to 2 eV, with a change of sign. It moved 78 plain overlayers' shifts by a mean 4%, and seven of those by 0.05 to 0.5 eV.", "lowest_structure_in_r²SCAN+rVV10": "Back bonds broken in the cell: 22. Added atoms that lie beneath a neighbour: 5. Atoms other than H, N, O, S and halogens that lie over 1.2 Å from the starting places that they best match: 20 Nb (up to 2.9 Å; 4 lifted by over 1.5 Å, and at most 2.1). With so many moved, another matching of the atoms could give far fewer broken and new bonds. New bonds among the surface's own atoms: 15 Nb–Nb.", "reaction_energies_eV (negative is downhill)": [{"reaction": "1/2 S₂(g) → S(surface)", "mean_from_the_starting_surface": {"r²SCAN+rVV10": -3.55, "RPBE": -2.76, "rev-vdW-DF2": -3.28}, "methods_on_its_sign": "they agree", "mean_from_9_to_12_in_the_cell": {"r²SCAN+rVV10": -2.98, "RPBE": -2.08, "rev-vdW-DF2": -2.58}}, {"reaction": "S(g) → S(surface)", "mean_from_the_starting_surface": {"r²SCAN+rVV10": -5.97, "RPBE": -5.1, "rev-vdW-DF2": -5.75}, "methods_on_its_sign": "they agree"}, {"reaction": "H₂S(g) → S(surface) + H₂(g)", "mean_from_the_starting_surface": {"r²SCAN+rVV10": -2.73, "RPBE": -1.99, "rev-vdW-DF2": -2.52}, "methods_on_its_sign": "they agree"}], "taking_off_an_atom": {"about": "The energy to take one atom of the surface into the gas, alone or with ligands from within 5 Å. PET-MAD-S ranked up to 12 unlike atoms that have enough within that reach, mostly with only their own and the nearest others, and DFT relaxed what the easiest of those left behind. That had no further search, so each value is an upper bound on its reaction's energy in this cell. A lone atom was taken from a modified site. Bonds and moves are net changes, since a like atom can drop into the hole. Only these products were tried.", "from_this_surface": [{"leaves_as": "Nb(g)", "its_unpaired_electrons_in_r²SCAN+rVV10": 5, "energy_eV": {"r²SCAN+rVV10": 7.87, "RPBE": 7.2, "rev-vdW-DF2": 8.44}, "methods_on_the_sign": "they agree", "bonds_cut": {"Nb–Nb": 4, "Nb–S": 4}, "atoms_tried": 12, "largest_move_of_the_rest_Å": 0.16}], "from_the_starting_surface": [{"leaves_as": "Nb(g)", "its_unpaired_electrons_in_r²SCAN+rVV10": 5, "energy_eV": {"r²SCAN+rVV10": 8.08, "RPBE": 7.62, "rev-vdW-DF2": 8.63}, "methods_on_the_sign": "they agree", "bonds_cut": {"Nb–Nb": 6}, "atoms_tried": 2, "largest_move_of_the_rest_Å": 0.13}]}, "the_modified_layer": {"about": "All in r²SCAN+rVV10, as means over each group. For the surface's own atoms, two numbers are the values before and after the modification. Bonds are judged by distance. A back bond joins two of the starting surface's atoms, other than H and terminal groups, and counts as broken once it's 25% longer or another atom has gone into it. ICOHP (more negative for a stronger covalent bond, and not a bond energy) and the bond order ICOBI come from our DFT code's own, still provisional projection, and compare only between bonds of the same elements. Bader's charges are left out where their basins are in doubt. Löwdin's depend on the projection, and show only trends.", "added_atoms": [{"atoms": "7 S, bonded to 5 Nb", "height_over_those_Å": 1.31, "Bader_charge_e": -1.16, "Löwdin_charge_e": -0.32, "S–Nb": {"length_Å": 2.597, "range_Å": [2.48, 2.77], "ICOHP_eV": -2.44, "ICOBI": 0.39}}, {"atoms": "4 S, bonded to 7 Nb, with at least one of those over 0.6 Å above it", "height_over_those_Å": -0.26, "Bader_charge_e": -1.57, "Löwdin_charge_e": 0.02, "S–Nb": {"length_Å": 2.504, "range_Å": [2.4, 2.71], "ICOHP_eV": -2.55, "ICOBI": 0.34}}, {"atoms": "1 S, bonded to 8 Nb, with at least one of those over 0.6 Å above it", "height_over_those_Å": -0.05, "Bader_charge_e": -1.47, "Löwdin_charge_e": -0.02, "S–Nb": {"length_Å": 2.56, "range_Å": [2.4, 2.69], "ICOHP_eV": -2.24, "ICOBI": 0.3}}], "lowest_and_highest_added_atom_over_the_starting_top_Å": [-2.71, 2.45], "mean_distance_to_the_nearest_like_added_atom_Å": {"S": 3.41}, "the_surface's_atoms": [{"atoms": "9 Nb, bonded to 1 S of the added atoms", "rise_Å": -0.12, "Bader_charge_e": [-0.01, 0.19], "change_of_Löwdin_charge_e": 0.04, "back_bonds_an_atom": {"before": 7.6, "kept": 6.9, "broken": 0.7, "new": {"Nb": 1.0}}, "kept_back_bonds": {"to": "Nb", "length_Å": [2.847, 2.934], "ICOHP_eV": [-1.9, -1.72], "ICOBI": [0.476, 0.435]}}, {"atoms": "2 lifted Nb, bonded to 1 S of the added atoms", "rise_Å": 2.04, "Bader_charge_e": [0.1, 0.19], "change_of_Löwdin_charge_e": 0.0, "back_bonds_an_atom": {"before": 8.0, "kept": 5.0, "broken": 3.0, "new": {"Nb": 3.5}}, "kept_back_bonds": {"to": "Nb", "length_Å": [2.821, 2.937], "ICOHP_eV": [-1.94, -1.76], "ICOBI": [0.497, 0.467]}}, {"atoms": "8 Nb, bonded to 2 S of the added atoms", "rise_Å": 0.15, "Bader_charge_e": [0.03, 0.43], "change_of_Löwdin_charge_e": 0.07, "back_bonds_an_atom": {"before": 7.5, "kept": 6.6, "broken": 0.9, "new": {"Nb": 2.6}}, "kept_back_bonds": {"to": "Nb", "length_Å": [2.836, 3.106], "ICOHP_eV": [-1.94, -1.25], "ICOBI": [0.5, 0.325]}}, {"atoms": "2 lifted Nb, bonded to 2 S of the added atoms", "rise_Å": 2.07, "Bader_charge_e": [0.1, 0.46], "change_of_Löwdin_charge_e": 0.04, "back_bonds_an_atom": {"before": 8.0, "kept": 5.0, "broken": 3.0, "new": {"Nb": 3.5}}, "kept_back_bonds": {"to": "Nb", "length_Å": [2.821, 2.948], "ICOHP_eV": [-1.94, -1.6], "ICOBI": [0.497, 0.416]}}, {"atoms": "8 Nb, bonded to 3 S of the added atoms", "rise_Å": 0.88, "Bader_charge_e": [0.0, 0.65], "change_of_Löwdin_charge_e": 0.19, "back_bonds_an_atom": {"before": 7.0, "kept": 5.5, "broken": 1.5, "new": {"Nb": 2.2}}, "kept_back_bonds": {"to": "Nb", "length_Å": [2.836, 3.177], "ICOHP_eV": [-2.0, -1.12], "ICOBI": [0.532, 0.319]}}, {"atoms": "4 Nb, bonded to 4 S of the added atoms", "rise_Å": 1.44, "Bader_charge_e": [-0.1, 0.84], "change_of_Löwdin_charge_e": 0.38, "back_bonds_an_atom": {"before": 6.0, "kept": 5.5, "broken": 0.5, "new": {"Nb": 1.8}}, "kept_back_bonds": {"to": "Nb", "length_Å": [2.832, 3.158], "ICOHP_eV": [-2.14, -1.09], "ICOBI": [0.602, 0.327]}}], "broken_back_bonds_in_the_cell": 22}, "levels_eV": {"work_function_before_and_after": {"r²SCAN+rVV10": [4.69, 4.12], "RPBE": [4.38, 3.94], "rev-vdW-DF2": [4.72, 4.29]}, "its_change": {"r²SCAN+rVV10": -0.57, "RPBE": -0.44, "rev-vdW-DF2": -0.42}}, "other_structures": {"others_that_r²SCAN+rVV10_relaxed_to_within_0.01_to_0.2_eV_a_cell": 6, "some_with_other_sites_or_bonds (which needn't be the next lowest)": [{"r²SCAN+rVV10_energy_above_this_one_eV_a_cell": 0.05, "added_atoms": "6 S bonded to 5 Nb; 4 S bonded to 7 Nb, with at least one of those over 0.6 Å above it; 2 S bonded to 8 Nb, with at least one of those over 0.6 Å above it. Broken bonds of the surface's own: 24. New ones: 12."}, {"r²SCAN+rVV10_energy_above_this_one_eV_a_cell": 0.22, "added_atoms": "8 S bonded to 4 Nb; 4 S bonded to 5 Nb, with at least one of those over 0.6 Å above it. Broken bonds of the surface's own: 16. New ones: 11."}]}, "structure": {"about": "Relaxed in r²SCAN+rVV10, in Cartesian Å, and without its 24 deepest atoms.", "cell": [[10.925, 0.0, 0.0], [-3.973, 8.427, 0.0], [0.0, 0.0, 29.0]], "added": ["S 8.60 2.92 13.67", "S 2.08 5.00 13.66", "S 6.52 7.10 13.66", "S 0.97 1.81 13.63", "S -1.09 6.14 13.59", "S 5.28 3.88 13.52", "S 3.22 8.19 13.52", "S 2.12 5.02 8.59", "S 6.61 7.02 8.56", "S 8.52 2.80 8.56", "S 4.10 0.74 8.56", "S 0.88 1.80 8.51"], "others": ["Nb -0.15 3.96 12.71", "Nb 9.52 0.79 12.65", "Nb 7.54 5.00 12.64", "Nb 4.30 6.07 12.62", "Nb 3.08 2.89 12.62", "Nb 1.07 7.13 12.60", "Nb -2.20 8.11 12.57", "Nb 6.36 1.89 12.50", "Nb 4.09 0.78 11.08", "Nb 2.11 5.00 11.08", "Nb 8.56 2.88 11.06", "Nb 6.57 7.09 11.05", "Nb 0.87 1.82 11.04", "Nb -1.10 6.00 10.96", "Nb 3.33 8.19 10.89", "Nb 5.31 4.00 10.89", "Nb -0.06 3.86 9.42", "Nb 9.58 0.74 9.39", "Nb 1.10 7.10 9.39", "Nb 7.63 4.95 9.39", "Nb 3.12 2.87 9.38", "Nb -2.06 8.05 9.34", "Nb 4.27 6.25 9.34", "Nb 6.21 2.03 9.31", "Nb 4.99 4.78 6.93", "Nb 7.03 0.60 6.93", "Nb -0.55 5.03 6.84", "Nb -0.94 2.15 6.68", "Nb 1.91 3.48 6.67", "Nb -2.95 6.33 6.63", "Nb 2.53 6.34 6.61", "Nb 4.53 2.14 6.61", "Nb -0.01 7.68 6.60", "Nb 5.38 7.70 6.60", "Nb 7.37 3.52 6.59", "Nb 1.53 0.65 6.51"]}, "run_times": ["r²SCAN+rVV10 relaxation of the starting surface in our DFT code, with other functionals' single points (60 atoms): 4,044 s on 16 vCPUs (Intel Xeon).", "r²SCAN+rVV10 relaxations of a gas in our DFT code, with other functionals' single points, 5 runs (1 to 3 atoms): 29 to 966 s each on 8 vCPUs (AMD EPYC).", "relaxations with the treatment undone, on the learned potential PET-MAD-S (1.6): 13 s on 32 vCPUs (AMD EPYC 9755).", "r²SCAN+rVV10 relaxations of the surfaces that products leave behind, in our DFT code, with other functionals' single points, 2 runs (59 to 71 atoms): 915 to 1,895 s each on 32 vCPUs (AMD EPYC, Intel Xeon 6975P-C).", "basin hopping on the learned potentials PET-MAD-XS and PET-MAD-S (1.6), 3 runs (72 atoms): 1,248 to 2,216 s each on 16 vCPUs (AMD EPYC, Intel Xeon).", "random changes to structures, with no calculation: 5 s on 4 vCPUs (Intel Xeon).", "relaxations with a learned potential, and not DFT, 4 runs (72 atoms): 1 to 12 s each on one shared H100.", "r²SCAN+rVV10 relaxations of a coverage's candidates in our DFT code, with other functionals' single points, 3 runs (72 atoms): 1,523 to 4,901 s each on 32 vCPUs (AMD EPYC, Intel Xeon 6975P-C)."]}